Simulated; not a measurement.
{"formula": "C8H5BrO4", "space_group": "P-1", "property": "effective masses", "method": {"name": "r²SCAN+rVV10 without spin–orbit coupling or phonons, as the bare bands' conductivity masses, averaged over each edge's carriers at 300 K", "program": "The DFT code and BoltzTraP2 26.3.1"}, "notes": ["A carrier's mass is the harmonic mean over directions.", "The distance to the next band is the least at one k-point, among the states within 0.1 eV of the edge.", "Values are capped at 50 mₑ. A heavier mass is only rough, and the interpolation's noise can make it far too light.", "Coordinates of k are in the reciprocal axes of the conventional cell.", "The remaining notes are on the crystal's structure and ground state.", "In a crystal of molecules, the gap in r²SCAN+rVV10 was typically 35 to 45% narrower than by G₀W₀ in our tests."], "caution": "Some of these results are doubtful; see the notes after them.", "values": {"electron_mass_mₑ": 4.0, "electron_masses_by_direction_mₑ": {"along b": 1.5, "at 16° from c": 16, "at 11° from the normal to the bc plane": 27}, "electron_density_of_states_mass_mₑ": 6.8, "effective_density_of_conduction_states_at_300_K_per_cm3": 4.4e+20, "conduction_bottom_at": "zone-boundary point k = (0.5, 0, 0.5)", "distance_to_the_next_conduction_band_eV": 0.06, "hole_mass_mₑ": 6.0, "hole_masses_by_direction_mₑ": {"at 9° from [1−10]": 2.6, "at 16° from [110]": 9.7, "at 2° from the normal to the ab plane": "over 50"}, "hole_density_of_states_mass_mₑ": 8.3, "effective_density_of_valence_states_at_300_K_per_cm3": 6e+20, "valence_top_at": "near k = (0.46, 0.39, 0.25)", "distance_to_the_next_valence_band_eV": 0.0}, "structure": {"cell": {"a": 4.721, "b": 7.284, "c": 11.918, "alpha": 79.39, "beta": 77.13, "gamma": 73.68}, "sites": [["C", "2i", 0.0394, 0.3138, 0.4], ["C", "2i", 0.0587, 0.154, 0.3348], ["C", "2i", 0.0763, 0.8282, 0.2397], ["C", "2i", 0.0975, 0.9922, 0.801], ["C", "2i", 0.0985, 0.8273, 0.7555], ["C", "2i", 0.2332, 0.9724, 0.3718], ["C", "2i", 0.2456, 0.8104, 0.3239], ["C", "2i", 0.2759, 0.9898, 0.8898], ["H", "2i", 0.0757, 0.7024, 0.2036], ["H", "2i", 0.2345, 0.3919, 0.5], ["H", "2i", 0.3226, 0.1421, 0.9967], ["H", "2i", 0.358, 0.9599, 0.4399], ["H", "2i", 0.3853, 0.6714, 0.3522], ["O", "2i", 0.1882, 0.1484, 0.9395], ["O", "2i", 0.1805, 0.5481, 0.5872], ["O", "2i", 0.2737, 0.2879, 0.4491], ["O", "2i", 0.4888, 0.856, 0.9126], ["Br", "2i", 0.2632, 0.5787, 0.8278]], "relaxed_in": "r²SCAN+rVV10", "starting_structure": "a measured one from the Crystallography Open Database"}, "ground_state": {"method": "r²SCAN+rVV10", "program": "dft", "energy_above_hull_meV_per_atom": 200, "magnetic_order": "none"}, "notes_on_the_results": {"notes": ["Holes, whose edge lies at a point near k = (0.46, 0.39, 0.25): 2.64 mₑ at 9° from [1−10], 9.67 at 16° from [110] and 52 at 2° from the normal to the ab plane, with a harmonic mean of 5.98. Their density-of-states mass, with all bands and valleys, is 8.27 mₑ. At the edge's own wavevector, the next band lies 0.12 eV lower. Among the states within 0.1 eV of the edge, that vertical distance falls to zero.", "HSE06 puts the valence top at zone-boundary point k = (0.5, 0.5, 0.5), so the holes' masses may differ from these.", "The remaining notes are on the crystal's structure and ground state.", "Its volume ends 5% smaller than in the measured structure from which it began. The calculation leaves out thermal and zero-point expansion."], "on_the_method": {"known_error": "We have no test on crystals of molecules or on bands as narrow as its electrons' and holes', whose masses depend strongly on the functional, and whose real carriers often hop as small polarons."}}, "run_times": {"this_property": ["r²SCAN+rVV10 single point with band energies, 5 runs (36 atoms, 24 k-points): from 7 s (bands at 1 k-point) to 26 s (bands at 320 k-points) on 16 vCPUs (AMD EPYC), summing to 89 s.", "BoltzTraP2, band interpolation and Boltzmann transport (36 atoms, 7 bands, 341 irreducible k-points): 3 s on 4 vCPUs (Intel Xeon).", "Together these used 24 vCPU-minutes."]}}